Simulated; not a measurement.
{"title": "A matched pair for the selective deposition of Ru: Ru(tmm)(CO)₃, with no inhibitor, on TiN(100) and on Si₃N₄", "precursor": "Ru(tmm)(CO)₃ [tricarbonyl(trimethylenemethane)ruthenium]", "co-reactant": "H₂ [hydrogen]", "series": ["Selective deposition: each precursor, with no inhibitor, on two surfaces. The first is bare TiN(100), and the second is amorphous Si₃N₄ with 4.3 NH₂ and 4.3 NH per nm²"], "method": "Plane-wave PAW DFT, on periodic slabs. Learned potentials quenched any glass and proposed the poses and paths, and r²SCAN+rVV10 refined the lowest, so it gives the structures, bond lengths and charges. The other functionals' energies are single points on those structures, with hybrids only where the slab has a gap. A lower pose or path may exist, and only a few sorts of first reaction were searched.", "known_errors": "Such calculations failed our test of whether they predict a measured selectivity. A kinetic rule, which we fixed beforehand, turned their energies into a call of growth on one surface, on the other, or with no selectivity. It was right for 22 of 50 published cases (44%), where always saying “no selectivity” is right for 25. Of the 25 selective cases it got 6 and had 3 backwards, and it called 9 of the other 25 selective. Where all the functionals agreed it was right for 19 of 38. On 24 further cases it got 11, as does that same guess. This tests the slabs, the energies and that rule together, and says nothing of any one energy's accuracy. The simpler comparisons of rates that are given here weren't tested themselves, and neither they nor the methods' agreement should be read as a forecast of whether or where a film grows. Each surface is one small, ideal patch, which is taken to stay as it is. A rate is that of the most reactive site that was found, however scarce, so a face with few such sites can seem as reactive as one with many. Steps, grain boundaries, dirt, later reactions, the precursor's decomposition in the gas and the growth of nuclei are left out, so a ratio of first steps' rates isn't a film's selectivity. This method's transition states missed our check against measurements: r²SCAN+rVV10 put 18 of 19, mostly of small molecules on silicon and metals, lower against the gas than experiments do, and was off by 0.38 eV on average (76% of their mean size, or 3.7 decades in a rate at 250 °C), and rev-vdW-DF2 by 0.30 eV (59%). A second check judged r²SCAN+rVV10's mean errors by pass marks that we fixed beforehand. Its measurements are mostly of small molecules, and its desorptions mostly of weakly bound ones, near 200 K. The 55 free-energy barriers to desorption from metals were 22% off, mostly too high, which passes, but is no better than guessing one value for all (rev-vdW-DF2 was 30% off, mostly too low, and misses). Without Au and Ag r²SCAN+rVV10's error is 32%, which would miss. The 31 on bare oxides and graphite were 18% off, which passes (rev-vdW-DF2 was 29% off, and misses). The 20 prefactors of desorption were 1.5 decades off, mostly too high, which only just passes, but is no better than guessing one value for all. The 16 free-energy barriers to a first reaction on metals were 26% off, mostly too low, which misses (rev-vdW-DF2 was 26% off, mostly too low, and misses). The 14 free-energy barriers to a layer's decomposition on metals were 51% off, mostly too high, which misses, and is no better than guessing one value for all (rev-vdW-DF2 was 50% off, and misses). The worst was four times too high, in a perfect layer that left its fragments no free site, and 3 more layers gave no value. The 10 chances that a precursor reacts at a collision were 4.2 decades off, too high in 8, which misses, and is no better than guessing one value for all (rev-vdW-DF2 was 4.0 decades off, too high in 8, and misses). About half of those references are our estimates from the dose that saturates a face, whereas the calculation is for its best site. The 12 chances that H₂ or CH₄ reacts at a collision with a metal were 1.6 decades off, too high in 12, which passes (rev-vdW-DF2 was 1.0 decades off, too high in 10, and passes). The 43 full layers' densities were 27% off, which misses. On metals the outcome was right for 42 of 43 molecules that react on heating, and 18 of 27 that leave whole, which misses. Another 5 of its slowest cases hadn't ended. No rate was checked for a precursor of Mo, Ru or Hf, on a native oxide, or for any precursor on a layer. The Si₃N₄ slab isn't in its lowest form. The values here count from the slab as it was prepared, unless they say otherwise.", "definitions": "Energies are electronic ones, in eV, with no zero-point term. A binding energy, a top and a reaction energy count from the surface and the molecule apart, and are negative where they lie lower. A reaction's top is its highest saddle, or what stands in for one, and its products may lie higher still. Its barrier is that top above the whole molecule's bound state, as it's given. No barrier was searched between that state and the gas or a path's start, so the desorption barrier is taken as the binding's size. A reaction's values are those of the site where its path was followed, and its product may lie lower at another. A table of the fastest reaction's rates takes each method's own fastest at each temperature. A star marks what is bound to the surface, and ·H a molecule or ligand that has taken up a hydrogen.", "rates": {"about": "Rates are by transition-state theory, from each named method's energies on r²SCAN+rVV10's structures, with a value for each temperature. The spread is the range of the methods' logarithms. rev-vdW-DF2 and optB88-vdW are close kin, so their agreement shows little. Gases are ideal, with their translation, rigid rotation, symmetry number and spin. Calculated vibrations are r²SCAN+rVV10's harmonic ones, of the whole molecule and of the surface's light atoms that it engages. A small imaginary one counts as real, and any under 50 cm⁻¹ is raised to that. Estimated vibrations come from a rule of ours, which turns a gas's rigid motions into soft vibrations and is fitted to calculated ones, so their prefactors are only typical ones. On 919 calculated states, most of them outside that fit, it misses the free energy's thermal part by 12% on average (about 13-fold in a rate at 280 °C), and by far more with bulky ligands, so it's shifted to match a like calculated state where there is one. Every site is taken to cover 0.2 nm², to match the calculated one, to ignore its neighbours and to trap each molecule that strikes it while it's empty. Desorption follows from that by detailed balance. “At once” marks a constant over kT/h, about 10¹³ s⁻¹, where this theory fails and no spread is given. A reaction's rate is how fast an unreacted site is converted for good, if that were its only reaction. A product can fall back until its by-product leaves, or until a further step uses it up, which is assumed to take a second. Only the time that a site spends unreacted is counted, so a rate can exceed that step's. An H atom that splits off an arriving molecule on a metal is assumed not to return. The rate includes the wait for a molecule, so it can't exceed the collisions, and methods that all reach that limit may still differ on the barrier. Tunnelling, other conformers and a weakly bound molecule's free gliding are left out, so the spread isn't the whole error. These are single steps on an ideal face, and not rates of growth.", "celsius": [150, 250, 350], "pressures_Pa": {"precursor": 10, "co-reactant": 100}}, "surfaces": {"TiN(100)": {"is": "bare TiN(100)", "work_function_eV": {"r²SCAN+rVV10": 2.79}}, "Si₃N₄": {"is": "amorphous Si₃N₄ with 4.3 NH₂ and 4.3 NH per nm²", "note": "This is one patch of 1.2 nm² of one glass, whose sites differ from each other and from other patches'. Its top has tetrahedra that share an edge, which may be unusually reactive.", "slab's_band_edges_from_the_vacuum_eV": {"r²SCAN+rVV10": {"highest_filled": -4.53, "lowest_empty": -0.76}, "HSE06-D3(BJ)": {"highest_filled": -5.15, "lowest_empty": -0.75}}}}, "precursor_on_the_clean_surfaces": {"TiN(100)": {"cell": "1.16 nm², 104 atoms before the gas, 3×3 k-points and 540 eV", "whole_molecule": {"held_by": "2 bonds between its C and the face's Ti and 3 bonds between its O and the face's Ti", "shortest_distances_Å": {"its C to the face's Ti": 2.13, "its O to the face's Ti": 2.13}, "its_most_stretched_bond": "C–O, by 8%", "bader_charge_of_the_bound_molecule_e": -1.15, "binding_energy_eV": {"r²SCAN+rVV10": -1.53, "rev-vdW-DF2": -1.04, "optB88-vdW": -1.26, "spread": "0.49 eV (32%)"}, "vibrations": "calculated", "desorption": {"log10_prefactor_per_second_at_250_C": 19.3, "log10_rate_constant_per_second": {"r²SCAN+rVV10": [1.7, 5.1, 7.4], "rev-vdW-DF2": [7.6, 9.9, 11.4], "optB88-vdW": [5.0, 7.8, 9.6], "spread": [5.9, 4.8, 4.0]}}}, "fastest_reaction_by_r²SCAN+rVV10_at_250_C": {"equation": "Ru(tmm)(CO)₃ → Ru(tmm)(CO)₂* + CO*", "doubts": ["Some of these results are doubtful; see the notes after them."], "sort": "scission of its Ru–CO bond", "lengths_at_its_top_Å": {"Ru–C, parting": 2.74}, "bader_charge_of_the_gas's_atoms_at_its_end_e": -1.15, "barrier_eV": {"r²SCAN+rVV10": 0.76, "rev-vdW-DF2": 0.74, "optB88-vdW": 0.69, "spread": "0.07 eV (9%)"}, "top_eV": {"r²SCAN+rVV10": -0.77, "rev-vdW-DF2": -0.3, "optB88-vdW": -0.57, "spread": "0.47 eV (61%)"}, "reaction_energy_eV": {"r²SCAN+rVV10": -1.75, "rev-vdW-DF2": -1.32, "optB88-vdW": -1.57, "spread": "0.43 eV (25%)"}, "vibrations": "calculated", "log10_prefactor_per_second_at_250_C": 13.1, "notes_on_the_results": {"doubts": ["By r²SCAN+rVV10 at 250 °C its product mostly falls back, so its rate rests on the assumed further step, and would be higher if that is quicker, as when its parts move apart on the metal or one of them desorbs.", "Its reaction energy is that of a lower form of the product, to which no way was calculated."]}}, "other_reactions": [{"equation": "Ru(tmm)(CO)₃ → RuC₇H₆O₃*, with new covalent bonds", "r²SCAN+rVV10": {"top_eV": -0.92, "reaction_energy_eV": -1.32}, "notes_on_the_results": {"doubts": ["At 250 °C its product mostly falls back."]}}, {"equation": "Ru(tmm)(CO)₃ → C₇H₅O₃Ru* + H*, by C–H scission, with the H going to the face's N", "r²SCAN+rVV10": {"top_eV": 0.39, "reaction_energy_eV": 0.11}, "notes_on_the_results": {"doubts": ["At 250 °C its product mostly falls back."]}}]}, "Si₃N₄": {"cell": "1.16 nm², 105 atoms before the gas, 1×1 k-points and 540 eV", "whole_molecule": {"held_by": "no bond or hydrogen bond, going by distances", "shortest_distances_Å": {"its H to the face's N": 2.42}, "bader_charge_of_the_bound_molecule_e": -0.03, "binding_energy_eV": {"r²SCAN+rVV10": -0.68, "rev-vdW-DF2": -0.58, "optB88-vdW": -0.78, "HSE06-D3(BJ)": -0.76, "ωB97M-V": -0.72, "spread": "0.20 eV (29%)"}, "vibrations": "calculated", "desorption": {"log10_prefactor_per_second_at_250_C": 17.0, "log10_rate_constant_per_second": {"r²SCAN+rVV10": [10.3, 11.6, 12.4], "rev-vdW-DF2": [11.5, 12.6, "at once"], "optB88-vdW": [9.1, 10.6, 11.7], "HSE06-D3(BJ)": [9.3, 10.8, 11.8], "ωB97M-V": [9.8, 11.2, 12.1], "spread": [2.4, 2.0, null]}}}, "fastest_reaction_by_r²SCAN+rVV10_at_250_C": {"equation": "Ru(tmm)(CO)₃ → Ru(tmm)(CO)₂* + CO", "sort": "loss of its CO to the gas", "lengths_at_its_top_Å": {"Ru–C, parting": 2.59, "Ru–N, forming": 2.79}, "barrier_eV": {"r²SCAN+rVV10": 1.6, "rev-vdW-DF2": 1.56, "optB88-vdW": 1.49, "HSE06-D3(BJ)": 1.6, "ωB97M-V": 1.57, "spread": "0.11 eV (7%)"}, "top_eV": {"r²SCAN+rVV10": 0.92, "rev-vdW-DF2": 0.98, "optB88-vdW": 0.71, "HSE06-D3(BJ)": 0.84, "ωB97M-V": 0.85, "spread": "0.27 eV (29%)"}, "reaction_energy_with_the_by_product_in_the_gas_eV": {"r²SCAN+rVV10": 0.4, "rev-vdW-DF2": 0.5, "optB88-vdW": 0.27, "HSE06-D3(BJ)": 0.17, "ωB97M-V": 0.06, "spread": "0.44 eV (110%)"}, "desorption_barrier_of_the_by_product_eV": {"r²SCAN+rVV10": 0.23, "rev-vdW-DF2": 0.2, "optB88-vdW": 0.27, "HSE06-D3(BJ)": 0.23, "ωB97M-V": 0.22, "spread": "0.07 eV (30%)"}, "vibrations": "calculated", "log10_prefactor_per_second_at_250_C": 13.0}, "other_reactions": [{"equation": "N–H* + Ru(tmm)(CO)₃ → N–Ru(CO)₃(tmm·H)*", "doubts": ["Some of these results are doubtful; see the notes after them."], "r²SCAN+rVV10": {"top_eV": 0.37, "reaction_energy_eV": -0.41}, "notes_on_the_results": {"doubts": ["At 250 °C its product mostly falls back.", "Its saddle is very loose, or another motion's.", "Its reaction energy is that of a lower form of the product, to which no way was calculated."]}}, {"equation": "Ru(tmm)(CO)₃ → RuC₇H₆O₃(NH₂)*, with what it took from the face in brackets", "r²SCAN+rVV10": {"top_eV": 0.96, "reaction_energy_eV": -0.61}}]}}, "co_reactant_on_the_clean_surface": {"TiN(100)": {"cell": "1.16 nm², 104 atoms before the gas, 3×3 k-points and 510 eV", "whole_molecule": {"held_by": "no bond or hydrogen bond, going by distances", "shortest_distances_Å": {"its H to the face's Ti": 2.24}, "bader_charge_of_the_bound_molecule_e": -0.02, "binding_energy_eV": {"r²SCAN+rVV10": -0.18, "rev-vdW-DF2": -0.12, "optB88-vdW": -0.13, "spread": "0.06 eV (33%)"}, "vibrations": "calculated", "desorption": {"log10_rate_constant_per_second": {"r²SCAN+rVV10": ["at once", "at once", "at once"], "rev-vdW-DF2": ["at once", "at once", "at once"], "optB88-vdW": ["at once", "at once", "at once"]}}}, "fastest_reaction_by_r²SCAN+rVV10_at_250_C": {"equation": "H₂ → H* + H*, on the face's metal atoms", "doubts": ["Some of these results are doubtful; see the notes after them."], "sort": "scission of its H–H bond on the face's metal atoms", "lengths_at_its_top_Å": {"H–H, parting": 1.4}, "bader_charge_of_the_gas's_atoms_at_its_end_e": -1.01, "barrier_eV": {"r²SCAN+rVV10": 1.18, "rev-vdW-DF2": 1.27, "optB88-vdW": 1.26, "spread": "0.09 eV (8%)"}, "top_eV": {"r²SCAN+rVV10": 1.01, "rev-vdW-DF2": 1.16, "optB88-vdW": 1.13, "spread": "0.15 eV (15%)"}, "reaction_energy_eV": {"r²SCAN+rVV10": 0.34, "rev-vdW-DF2": 0.64, "optB88-vdW": 0.52, "spread": "0.30 eV (88%)"}, "vibrations": "calculated", "log10_prefactor_per_second_at_250_C": 12.2, "notes_on_the_results": {"doubts": ["By r²SCAN+rVV10 at 250 °C its H could return within a second, so its rate holds only if that H is carried off."]}}, "log10_rate_of_the_fastest_reaction_per_site_per_second": {"r²SCAN+rVV10": [-7.3, -5.1, -3.6], "rev-vdW-DF2": [-9.1, -6.6, -4.8], "optB88-vdW": [-8.8, -6.3, -4.6], "spread": [1.8, 1.5, 1.2]}, "other_reactions": [{"equation": "H₂ → H* + H*, with one H going to the face's N", "r²SCAN+rVV10": {"top_eV": 0.68, "reaction_energy_eV": 0.59}, "notes_on_the_results": {"doubts": ["At 250 °C its product mostly falls back."]}}]}}, "co_reactant_on_what_the_precursor_leaves_at_250_C": {"Si₃N₄": {"the_fragment": "It's the product of Ru(tmm)(CO)₃ → Ru(tmm)(CO)₂* + CO. The fragment is taken as given. By r²SCAN+rVV10 at 250 °C and 10 Pa it forms at 10^-9.6 s⁻¹ for each site. An atom that is called the face's may be the fragment's.", "cell": "1.16 nm², 120 atoms before the gas, 1×1 k-points and 540 eV", "whole_molecule": {"held_by": "no bond or hydrogen bond, going by distances", "shortest_distances_Å": {"its H to the face's H": 2.43}, "bader_charge_of_the_bound_molecule_e": 0.0, "binding_energy_eV": {"r²SCAN+rVV10": -0.1, "rev-vdW-DF2": -0.09, "optB88-vdW": -0.12, "HSE06-D3(BJ)": -0.11, "ωB97M-V": -0.11, "spread": "0.03 eV (30%)"}, "vibrations": "calculated", "desorption": {"log10_rate_constant_per_second": {"r²SCAN+rVV10": ["at once", "at once", 13.1], "rev-vdW-DF2": ["at once", "at once", 13.1], "optB88-vdW": [12.7, 12.8, 12.8], "HSE06-D3(BJ)": [12.9, 12.9, 13.0], "ωB97M-V": [12.8, 12.9, 12.9], "spread": [null, null, 0.3]}}}, "fastest_reaction_by_r²SCAN+rVV10_at_250_C": {"equation": "Ru(tmm)(CO)₂* + H₂ → Ru(tmm)(CO)₂(H₂), which leaves the face", "doubts": ["Some of these results are doubtful; see the notes after them."], "sort": "displacement of the whole fragment from the face", "lengths_at_its_top_Å": {"Ru–N, parting": 3.01, "Ru–H, forming": 2.48}, "barrier_eV": {"r²SCAN+rVV10": 0.99, "rev-vdW-DF2": 0.94, "optB88-vdW": 0.93, "HSE06-D3(BJ)": 1.06, "ωB97M-V": 1.02, "spread": "0.13 eV (13%)"}, "top_eV": {"r²SCAN+rVV10": 0.9, "rev-vdW-DF2": 0.85, "optB88-vdW": 0.81, "HSE06-D3(BJ)": 0.95, "ωB97M-V": 0.9, "spread": "0.14 eV (16%)"}, "reaction_energy_with_the_by_product_in_the_gas_eV": {"r²SCAN+rVV10": 0.85, "rev-vdW-DF2": 0.76, "optB88-vdW": 1.0, "HSE06-D3(BJ)": 0.94, "ωB97M-V": 0.84, "spread": "0.24 eV (28%)"}, "desorption_barrier_of_the_by_product_eV": {"r²SCAN+rVV10": 0.7, "rev-vdW-DF2": 0.61, "optB88-vdW": 0.81, "HSE06-D3(BJ)": 0.83, "ωB97M-V": 0.74, "spread": "0.22 eV (31%)"}, "vibrations": "calculated", "log10_prefactor_per_second_at_250_C": 12.8, "notes_on_the_results": {"doubts": ["A stretch of its way has no located saddle, and a higher one may lie there."]}}, "log10_rate_of_the_fastest_reaction_per_site_per_second": {"r²SCAN+rVV10": [-5.6, -3.5, -2.0], "rev-vdW-DF2": [-5.1, -3.1, -1.7], "optB88-vdW": [-4.6, -2.7, -1.3], "HSE06-D3(BJ)": [-6.3, -4.0, -2.5], "ωB97M-V": [-5.7, -3.6, -2.1], "spread": [1.7, 1.3, 1.2]}, "other_reactions": [{"equation": "Ru(tmm)(CO)₂* + H₂ → RuH(CO)₂(tmm·H)*, and then RuC₆H₈O₂ leaves to the gas", "doubts": ["Some of these results are doubtful; see the notes after them."], "r²SCAN+rVV10": {"top_eV": 0.9, "reaction_energy_with_the_by_product_in_the_gas_eV": 0.38}, "notes_on_the_results": {"doubts": ["Its by-product was taken away and the rest relaxed. A short scan of any bond that held it met nothing harder than the reaction itself, but no saddle was searched for, so the rate is an upper limit.", "Its reaction energy is that of a lower form of the product, to which no way was calculated."]}}, {"equation": "Ru(tmm)(CO)₂* + H₂ → Ru(tmm)(CO)(H₂)* + CO", "r²SCAN+rVV10": {"top_eV": 1.87, "reaction_energy_with_the_by_product_in_the_gas_eV": 1.41}, "notes_on_the_results": {"doubts": ["A path with a saddle 0.85 eV lower was passed over, for its poorer product or its other stages."]}}]}}, "comparison": {"about": "These are calculated steps on ideal slabs, and no forecast of whether or where a film grows, even where the methods agree. A rule that we built on such steps called 22 of 50 published cases of selective deposition rightly (44%), where always saying “no selectivity” gets 25. What follows comes from the same states as the rates above. The precursor's uptake is how often an empty site gains it for at least a second. Where the bound molecule stays that long, every collision is assumed to count, less any that a calculated saddle before that state turns back. Otherwise it's the collisions times the chance of its likeliest reaction that leaves its central atom there. It has a range where a product can fall back or carry that atom off, or where the whole molecule, if it ignored its neighbours, would fill most sites but leaves within a second, as the further step that uses that state up takes a second or no time. Where r²SCAN+rVV10 has a by-product leave within that second, its calculated exit is the further step, and gives no range.", "log10_of_the_precursor's_uptake_on_TiN(100)_over_that_on_Si₃N₄": {"r²SCAN+rVV10": ["9.8 to 14.6", "7.6 to 13.8", "4.3 to 12.1"], "rev-vdW-DF2": ["6.8 to 14.6", "3.6 to 12.0", "0.9 to 9.7"], "optB88-vdW": ["6.6 to 12.8", "3.6 to 11.2", "0.9 to 9.0"], "spread": [3.2, 4.0, 3.4]}, "at_250_C": "By r²SCAN+rVV10, on TiN(100) the precursor is taken up by reacting (Ru(tmm)(CO)₃ → Ru(tmm)(CO)₂* + CO*), at about 10^3 s⁻¹, or at about 10^4 s⁻¹ if the product of another path (Ru(tmm)(CO)₃ → RuC₇H₆O₃*, with new covalent bonds), which can fall back, is used up at once. On Si₃N₄ the precursor is taken up by reacting (Ru(tmm)(CO)₃ → Ru(tmm)(CO)₂* + CO), at about 10^-10 s⁻¹, or at about 10^-5 s⁻¹ if the product of another path (N–H* + Ru(tmm)(CO)₃ → N–Ru(CO)₃(tmm·H)*), which can fall back, is used up at once. Its calculated uptake is at least tenfold faster on TiN(100) by all 3 methods."}, "run_times": {"about": "Measured hours of all the calculations that this pair draws on, most of which other records share. A card is a GPU.", "programs": ["dft", "dft", "PET-MAD-S 1.6.0", "simple-dftd3 1.7"], "r²SCAN+rVV10": {"core_hours": 554.84, "card_hours": 0.21}, "rev-vdW-DF2": {"core_hours": 52.91}, "optB88-vdW": {"core_hours": 51.72}, "HSE06-D3(BJ)": {"core_hours": 9.26, "card_hours": 0.1}, "ωB97M-V": {"core_hours": 15.57, "card_hours": 0.18}, "searches, and other runs": {"core_hours": 266.13, "card_hours": 0.2}}}